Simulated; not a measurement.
{"formula": "BaCo(PO4)2", "space_group": "R-3", "property": "refractive index and optical absorption", "method": {"name": "r²SCAN+U by independent particles, moved to HSE06's gap, without excitons, local fields, phonons or spin–orbit coupling", "program": "dft", "known_error": "We have no test on magnets, and in our tests on 54 other crystals with direct gaps over 1.2 eV, it missed the refractive index measured below the gap by 3% on average."}, "notes": ["In a magnet one shift for all transitions is crude, and those within an ion's own shell, which colour many such crystals, are missing.", "The onsets share the error of HSE06's gap. In our tests on 44 magnetic insulators of 3d metals, HSE06 missed the measured gap, mostly an edge of absorption, by 0.7 eV on average, and was usually too wide.", "The remaining notes are on the crystal's structure and ground state.", "In our tests on oxides, the gap in r²SCAN with a U missed measured ones by 0.5 eV on average, and was about as often too wide as too narrow.", "r²SCAN+U can choose the wrong magnetic order, or give one to a crystal that really has none."], "caution": "Some of these results are doubtful; see the notes after them.", "structure": {"cell": {"a": 4.715, "c": 22.67}, "sites": [["Ba", "3a", 0, 0, 0], ["Co", "3b", 0, 0, 0.5], ["P", "6c", 0, 0, 0.2346], ["O", "6c", 0, 0, 0.3018], ["O", "18f", 0.0042, 0.3696, 0.8817]], "relaxed_in": "r²SCAN+U (U = 2.3 eV on Co)", "starting_structure": "a calculated one from the Alexandria database"}, "values": {"refractive_index_at_long_wavelengths": 2.13, "electronic_permittivity": 4.52, "refractive_index_at_589_nm": 2.38, "refractive_index_at_589_nm_by_polarisation": {"across c": 2.39, "along c": 2.35}, "birefringence_at_long_wavelengths": 0.02, "birefringence_at_589_nm": 0.047, "abbe_number": null, "onset_of_direct_absorption_at_1_per_μm_eV": 2.59, "onset_above_band_gap_eV": 0.09, "onset_of_direct_absorption_at_10_per_μm_eV": 2.62, "direct_absorption_at_589_nm_per_μm": 0, "efficiency_of_an_ideal_solar_cell_0.5_μm_thick_by_direct_absorption_percent": 10.4}, "ground_state": {"method": "r²SCAN+U", "program": "dft", "energy_above_hull_meV_per_atom": 91, "magnetic_order": "antiferromagnetic"}, "notes_on_the_results": {"notes": ["Every transition is moved up by 1.10 eV, which makes the least direct gap 2.59 eV, as in HSE06. The band gap in HSE06 is 2.50 eV, and without phonons nothing is absorbed between the two.", "The transition across r²SCAN+U's least direct gap is weak: its Kane energy 2|p|²/m is 0.04 eV, as a mean over polarisations (0.05 across c and 0.01 along c). No transition at that point up to 3.0 eV higher has a mean Kane energy of 1 eV. But absorption is strong just above that gap, so the transition across the least direct gap doesn't describe the edge.", "The polarisations' onsets lie close together: their spread, from where one reaches 1 per μm to where all do, is 0.01 eV.", "Up to 10 eV, the mean ε₂, smoothed, has 5 peaks, of which the lowest in energy and the most prominent are 6.1 at 3.0 eV, 4.0 at 4.5 eV, 2.8 at 5.5 eV and 0.74 at 6.8 eV.", "The mean index rises by 0.5437 from 656 to 486 nm, for an Abbe number of 2.5, which doesn't count, since the crystal absorbs at or near those wavelengths.", "Sunlight (AM1.5G) offers 6.2 mA/cm² above the band gap of 2.50 eV, of which a film 500 nm thick on a mirror, with no reflection at its front, absorbs 5.2 by direct transitions. With only the radiative loss of a perfect absorber with that gap, a film's efficiency would be 10.4%.", "The order of its spins splits polarisations that the given structure makes alike, so the spread of the onsets is unsure, and the birefringence may owe something to that order."]}, "run_times": {"this_property": ["HSE06 single point with band energies (24 atoms, 30 k-points, bands at 9 k-points, spin-polarised): 84 s on 16 vCPUs (AMD EPYC).", "r²SCAN+U single point with independent-particle optics, 2 runs (24 atoms, 128 k-points, spin-polarised): 79 s (1 k-point for the optics, 51 empty bands) and 38 min (86 empty bands) on 16 vCPUs (AMD EPYC).", "Together these used 11 vCPU-hours."]}}